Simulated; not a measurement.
{"formula": "Ti5V8", "space_group": "R-3m", "property": "magnetic moments under pressure", "method": {"name": "r²SCAN, from cells of slightly less and more volume with the shape and atoms relaxed, at 0 K", "program": "dft", "known_error": "In our tests of r²SCAN on three strongly magnetic metals, the net moment's fall with pressure was within 12% of the measured one in two of them, but three times too small in YFe₂, and in 29 crystals whose d ln m/d ln V was 1 or more, another meta-GGA found no magnetic order in half, and typically differed by a factor of two in the rest."}, "notes": ["The remaining notes are on the crystal's structure and ground state.", "r²SCAN can give a metal moments that are too large, or that the real one lacks, and can choose the wrong order."], "caution": "Some of these results are doubtful; see the notes after them.", "structure": {"cell": {"a": 4.879, "c": 28.663}, "sites": [["Ti", "3a", 0, 0, 0], ["Ti", "6c", 0, 0, 0.1667], ["Ti", "6c", 0, 0, 0.3516], ["V", "6c", 0, 0, 0.4571], ["V", "18h", 0.1651, 0.8349, 0.7451]], "relaxed_in": "r²SCAN", "starting_structure": "a calculated one from the Open Quantum Materials Database"}, "values": {"log_moment_slope_with_log_volume": 4.58, "hydrostatic_bulk_modulus_GPa": 123}, "ground_state": {"method": "r²SCAN", "program": "dft", "energy_above_hull_meV_per_atom": 134, "magnetic_order": "ferrimagnetic"}, "notes_on_the_results": {"notes": ["With 2% less and more volume (steps of 0.02 in ln V), and the shape and atoms relaxed, in the same magnetic order, the pressure changes by +2.53 and −2.37 GPa, which is a bulk modulus of 123 GPa. Each 1% of volume changes a by 0.36% and c by 0.28%.", "The integral of the spin density's size, which is 0.62 μB per atom, changes by −9.64% when squeezed and by +8.69% when stretched, so d ln m/d ln V is 4.58. The net moment changes by −0.325 and +0.224 μB per formula unit.", "In this method a strain lowers the structure's energy, so it is mechanically unstable, and these results are for it with its symmetry kept."]}, "run_times": {"this_property": ["r²SCAN relaxation in a fixed cell, 7 runs (13 atoms, 500 k-points, spin-polarised): from 40 s (3 steps) to 83 s (4 steps) on 16 vCPUs (Intel Xeon), summing to 6.7 min."]}}